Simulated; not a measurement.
{"formula": "Ra2BiTaO6", "space_group": "C2/m", "property": "refractive index and optical absorption", "method": {"name": "r²SCAN with spin–orbit coupling, by independent particles, with the shift that would give HSE06's gap without the coupling, and without excitons, local fields or phonons", "program": "dft", "known_error": "In our tests it missed 15 measured gaps of compounds of Tl, Pb or Bi by 0.4 eV on average, mostly too low, and eight refractive indices were 4% too high."}, "notes": ["Each transition is smeared by 0.1 eV, which limits how well an onset is placed.", "The onsets share the error of HSE06's gap. In our tests on 25 oxides of early transition metals to which it gave 2 to 4 eV, HSE06 missed the measured gap, mostly an edge of absorption, by 0.4 eV on average, and was usually too wide.", "The remaining notes are on the crystal's structure and ground state.", "Nearly all the compounds of Ra from which the hull is built are copies of like elements' compounds, so a missing competing phase is likelier than usual.", "With spin–orbit coupling a gap in r²SCAN is usually too narrow, so it needn't be nearer the real one than the gap without."], "structure": {"cell": {"a": 10.621, "b": 6.13, "c": 6.142, "beta": 125.31}, "sites": [["Ra", "4i", 0.2499, 0, 0.7496], ["Bi", "2a", 0, 0, 0], ["Ta", "2d", 0, 0.5, 0.5], ["O", "4i", 0.2702, 0, 0.2466], ["O", "8j", 0.012, 0.2698, 0.2826]], "relaxed_in": "r²SCAN", "starting_structure": "a guess, made by putting other elements into another crystal's structure, with its cell estimated from like compounds, by learned potentials and a fit to DFT's volumes"}, "values": {"refractive_index_at_long_wavelengths": 2.25, "electronic_permittivity": 5.04, "refractive_index_at_589_nm": 2.34, "birefringence_at_long_wavelengths": 0.003, "birefringence_at_589_nm": 0.002, "abbe_number": 15, "onset_of_direct_absorption_at_1_per_μm_eV": 3.08, "onset_above_band_gap_eV": 0.01, "onset_of_direct_absorption_at_10_per_μm_eV": 3.68, "direct_absorption_at_589_nm_per_μm": 0, "efficiency_of_an_ideal_solar_cell_0.5_μm_thick_by_direct_absorption_percent": 3.6}, "ground_state": {"method": "r²SCAN", "program": "dft", "energy_above_hull_meV_per_atom": 0, "magnetic_order": "none"}, "notes_on_the_results": {"notes": ["Every transition is moved up by 0.71 eV, which without the coupling would make the least direct gap 3.80 eV, as in HSE06. The coupling narrows r²SCAN's least direct gap by 0.72 eV, to 2.37 eV, which the shift makes 3.07 eV. It narrows r²SCAN's band gap by 0.73 eV, and the same change turns the 3.79 eV in HSE06 into 3.07 eV.", "The polarisations' onsets lie close together: their spread, from where one reaches 1 per μm to where all do, is 0.01 eV.", "Up to 10 eV, the mean ε₂, smoothed by 0.1 eV, has peaks of 2.3 at 3.9 eV, 4.3 at 5.2 eV and 8.1 at 6.6 eV.", "Sunlight (AM1.5G) offers 1.5 mA/cm² above the band gap of 3.07 eV, of which a film 500 nm thick on a mirror, with no reflection at its front, absorbs 1.4. With only the radiative loss of a perfect absorber with that gap, a film's efficiency would be 3.6%.", "Without the coupling, by the same functional and shift, absorption would reach 1 per μm at 3.89 eV, which is 0.10 eV above its band gap of 3.79 eV; the index at 589 nm would be 2.27; the Abbe number would be 23.0; a film's efficiency would be 0.2%.", "The remaining notes are on the crystal's structure and ground state.", "Without spin–orbit coupling, a wide gap in r²SCAN of an oxide of Bi is typically within about 10% of the measured edge of absorption."]}, "run_times": {"this_property": ["r²SCAN single point, 2 runs (10 atoms): 11 s (60 k-points) and 28 s (6×6×6 k-mesh) on 4 vCPUs (Intel Xeon).", "HSE06 single point with band energies (10 atoms, 3×3×3 k-mesh, bands at 5 k-points): 12 s on 16 vCPUs (Intel Xeon).", "r²SCAN+SOC single point with band energies (10 atoms, 60 k-points, with a search for the band edges over many further k-points): 2.7 min on 16 vCPUs (Intel Xeon).", "r²SCAN+SOC single point with independent-particle optics (10 atoms, 5×5×5 k-mesh, 15×15×15 k-mesh for the optics, 98 empty bands): 35 min on 32 vCPUs (Intel Xeon).", "r²SCAN single point with independent-particle optics (10 atoms, 5×5×5 k-mesh, 15×15×15 k-mesh for the optics, 49 empty bands): 5.0 min on 16 vCPUs (Intel Xeon).", "r²SCAN single point with independent-particle optics (10 atoms, 5×5×5 k-mesh, 49 empty bands, k·p interpolation between the k-points): 28 min on 4 vCPUs (Intel Xeon).", "Together these used 23 vCPU-hours."]}}